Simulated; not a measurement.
{"formula": "YZr2Rh3", "space_group": "P4/mmm", "property": "orbital make-up of the electronic states", "method": {"name": "r²SCAN, with Löwdin's projections of the states", "program": "our DFT code", "known_error": "In our tests on 61 crystals, our DFT code and VASP agreed within 0.05 eV on a centre and 1 point on a share nine times in ten, but another choice of orbitals often changes a share by 10 to 60% of itself, and typically moves a centre by 0.1 eV, or by 0.3 for an early metal's d and 0.7 for a metal's p."}, "notes": ["Our DFT code projects the states on free atoms' orbitals, made orthogonal by Löwdin's method, and our own script averages over energy, so counts and shares are approximate.", "A shell's centre is the mean energy of the middle 80% of its filled states, over all its element's atoms, and its marks are the means around their 10% and 90% points. Its count includes its share of the bonds, so a formally empty shell has one too.", "Energies are from the Fermi level, and states are counted down to −12 eV, or −17 for Y 4d and Zr 4d. A shell may have gaps between its marks, so its centre is a mean and needn't be a level. Weight in a distant band can pull a mark far out, and the centre too.", "Densities of states are of both spins, and are converged to about 5%, except beside narrow peaks and in dips. Those at the Fermi level are averaged over about 0.1 eV, so beside a steep edge they take in its tail.", "The rest of the states lies in shells that aren't named, such as most elements' outer s, or in no orbital, as between the atoms. Most metals' empty p shells aren't projected on, so their neighbours' counts and shares take in part of that weight.", "The d shell of Y is wide enough to take in part of the neighbours' states, so its weight in the filled states and at the Fermi level can be too high."], "structure": {"cell": {"a": 3.284, "c": 10.339}, "sites": [["Y", "1a", 0, 0, 0], ["Zr", "2g", 0, 0, 0.3377], ["Rh", "1d", 0.5, 0.5, 0.5], ["Rh", "2h", 0.5, 0.5, 0.1947]], "relaxed_in": "r²SCAN", "starting_structure": "a calculated one from the Alexandria database"}, "values": {"filled_shells": {"Y 4d": {"electrons_per_atom": 2.0, "centre_eV": -2.47, "lower_mark_eV": -4.2, "upper_mark_eV": -0.4}, "Zr 4d": {"electrons_per_atom": 2.9, "centre_eV": -3.17, "lower_mark_eV": -4.7, "upper_mark_eV": -0.7}, "Rh 4d": {"electrons_per_atom": 8.3, "centre_eV": -3.05, "lower_mark_eV": -4.3, "upper_mark_eV": -1.6}}, "states_at_the_fermi_level_per_eV_per_atom": 0.77, "mean_states_per_eV_per_atom_in_ranges_from_the_fermi_level": {"−1.5 to 0 eV": 0.47, "−0.3 to 0 eV": 0.64, "0 to 0.3 eV": 0.95, "0 to 1.5 eV": 1.05}, "shares_at_the_fermi_level_percent": {"Rh 4d": 36, "Zr 4d": 33, "Y 4d": 15, "the rest": 16}, "states_at_the_fermi_level_per_eV_per_atom_of_its_element": {"Y 4d": 0.72, "Zr 4d": 0.76, "Rh 4d": 0.55}}, "ground_state": {"method": "r²SCAN", "program": "our DFT code", "energy_above_hull_meV_per_atom": 29, "magnetic_order": "none"}, "notes_on_the_results": {"notes": ["Within 1.5 eV of the Fermi level the density of states, per eV and atom and averaged over about 0.1 eV, is highest (1.43) at the upper end of that range. Within 1.5 eV of the Fermi level it is lowest (0.31) at −0.85 eV."]}, "run_times": {"this_property": ["Our DFT code, r²SCAN single point with density of states (6 atoms, 484 k-points, 2,800-point k-mesh for the density of states): 35 s on 4 vCPUs (AMD EPYC)."]}}